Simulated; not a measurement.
{"formula": "Bi3SbS6", "space_group": "Cmc2_1", "property": "electronic permittivity and Born charges", "method": {"name": "HSE06 perturbation theory, with the ions held, on the structure from r²SCAN+rVV10", "program": "dft", "known_error": "In our tests of HSE06 on 19 crystals without moments, the electronic permittivity was typically 2% from the measured one, and at worst 35% too low."}, "notes": ["The indices and the reflectance, at normal incidence, hold well below the gap and above the vibrations, and the polarisability is by Clausius and Mossotti's relation. A single permittivity is a mean over directions, and the single index and the reflectance follow from the mean electronic permittivity. The principal indices are listed lowest first, and the birefringence is their spread.", "Tensors have x along a and y in the plane of a and b, and a Born tensor is that of the atom at its site's listed position, with a row for each direction of the field. An element's sites are numbered in the structure's order.", "The values leave out spin–orbit coupling.", "The remaining notes are on the crystal's structure and ground state.", "Without spin–orbit coupling, the gap in r²SCAN+rVV10 of a compound of Pb, Bi or Po can be far wider than the real one, as it is in PbTe and Bi₂Te₃.", "With spin–orbit coupling a gap in r²SCAN+rVV10 is usually too narrow, so it needn't be nearer the real one than the gap without."], "caution": "Some of these results are doubtful; see the notes after them.", "structure": {"cell": {"a": 10.913, "b": 13.848, "c": 6.943}, "sites": [["Bi", "4a", 0, 0.1066, 0], ["Bi", "8b", 0.1926, 0.39, 0.0268], ["Sb", "4a", 0, 0.3297, 0.5851], ["S", "4a", 0, 0.2652, 0.2098], ["S", "4a", 0, 0.476, 0.8389], ["S", "8b", 0.1613, 0.2376, 0.7574], ["S", "8b", 0.1724, 0.0297, 0.2379]], "relaxed_in": "r²SCAN+rVV10", "starting_structure": "a calculated one from the Alexandria database"}, "values": {"electronic_permittivity": 11.1, "refractive_index": 3.34, "principal_refractive_indices": [3.189, 3.314, 3.504], "birefringence": 0.315, "reflectance_below_the_gap": 0.29, "electronic_polarisability_Å3_per_formula_unit": 48.3, "electronic_permittivity_tensor": [[10.2, 0, 0], [0, 11.0, 0], [0, 0, 12.3]], "born_charges_e": [{"site": "Bi1", "mean": 5.11, "tensor": [[5.29, 0, 0], [0, 5.53, -0.58], [0, -0.52, 4.51]]}, {"site": "Bi2", "mean": 5.52, "tensor": [[5.64, 0.66, 0.89], [0.99, 5.31, -0.16], [1.19, -0.54, 5.6]]}, {"site": "Sb", "mean": 4.22, "tensor": [[2.55, 0, 0], [0, 3.45, 0.44], [0, 1.12, 6.67]]}, {"site": "S1", "mean": -3.54, "tensor": [[-2.49, 0, 0], [0, -3.82, -1.21], [0, -0.82, -4.33]]}, {"site": "S2", "mean": -3.9, "tensor": [[-4.03, 0, 0], [0, -3.23, -0.47], [0, -0.73, -4.45]]}, {"site": "S3", "mean": -3.06, "tensor": [[-2.64, 0.75, 0.26], [0.78, -3.38, -0.55], [0.25, -0.29, -3.17]]}, {"site": "S4", "mean": -3.4, "tensor": [[-3.66, 0.3, -1.35], [0.32, -2.89, -0.43], [-0.48, -0.56, -3.64]]}]}, "ground_state": {"method": "r²SCAN+rVV10", "program": "dft", "energy_above_hull_meV_per_atom": 92, "magnetic_order": "none"}, "notes_on_the_results": {"notes": ["Those differ slightly, which adds to the error of any difference between the runs, and can by itself fail a check.", "The field's first k-mesh was too coarse, so HSE06's response is from a finer one.", "Where the gap without exact exchange is narrow or closed, as it is here, HSE06's electronic permittivity can be far off. In our test on PbS, as HSE06 relaxed it, it was 24% too low.", "The structure's stability wasn't tested in HSE06. In r²SCAN+rVV10 a vibration at Γ is imaginary, at 39i cm⁻¹.", "The remaining notes are on the crystal's structure and ground state.", "Another structure of this formula, one from Alexandria in space group P2_1/m, lies 60 meV per atom below the crystal."]}, "run_times": {"this_property": ["HSE06 single point (20 atoms, 8 k-points): 34 s on 16 vCPUs (Intel Xeon).", "HSE06 DFPT permittivity and Born charges with their ground state (20 atoms, 8 k-points): 9.8 min on 32 vCPUs (AMD EPYC).", "r²SCAN DFPT permittivity and Born charges with their ground state (20 atoms, 8 k-points): 1.8 min on 16 vCPUs (Intel Xeon).", "r²SCAN DFPT permittivity and Born charges with their ground state (20 atoms, 36 k-points, further k-points of its own for the field's response): 99 s on 16 vCPUs (Intel Xeon).", "HSE06 DFPT permittivity and Born charges with their ground state (20 atoms, 36 k-points, further k-points of its own for the field's response): 2.2 min on 32 vCPUs (AMD EPYC).", "Together these used 7.5 vCPU-hours."]}}